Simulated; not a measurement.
{"step": "Ti(N(CH3)2)2Cl2* → Ti(CH3NCH2)(N(CH3)2)Cl2* + H*", "covered_by": "Cl*, 12 in the cell, or 8.6 a nm²", "face": "Al₃Ti(110)", "about": "Part of a network of reactions for the thermal atomic layer deposition of Al3Ti on itself. The slab was cut from the crystal at rev-vdW-DF2's lattice (a = 3.833, c = 8.610 Å), and is 8.1 Å thick, with its lowest 57% of atoms held and Al outermost. In rev-vdW-DF2 it had the lowest surface energy of 23 endings of 9 low-index faces that aren't polar, each in its smallest cell, at chemical potentials midway between those of the film's equilibria with its two neighbouring solids. In rev-vdW-DF2's tests of this slab with Cl, CO and an adatom, a finer k-mesh than the energies' moved an energy of adsorption by up to 0.03 eV (1.9%), a wider cell (where the site was the same) by 0.007 eV (0.5%), and more held layers by 0.07 eV (4.5%), where the percentages are of those energies' mean size.", "method": "Plane-wave PAW DFT in our DFT code. rev-vdW-DF2 made the structures and vibrations, from starts that learned potentials proposed, and r²SCAN+rVV10, optB88-vdW and RPBE are single points on those structures. optB88-vdW is close kin to rev-vdW-DF2, so their agreement shows little. RPBE has no dispersion, so it binds large fragments too weakly, to the slab and to each other. A star marks what is adsorbed. Energies are electronic, with no zero-point energy unless they say so. PET-MAD ran with D3 dispersion. The slab is Al66Ti18, with its lowest 48 atoms held, in a cell of 1.40 nm² by 30 Å, with a dipole correction. Its k-mesh is 2×2 shifted for structures and 3×3 shifted for energies, which are extrapolated from a Gaussian smearing of 0.2 eV. Each energy had a search for lower electronic states. rev-vdW-DF2's also tested for a magnet, and the other methods have spin only where it found one. In a bond or a structure the slab's atoms are marked (s) and the layer's (l), and z is from the slab's highest atom under the layer alone. Atoms count as bonded within 1.22 times the sum of their covalent radii plus 0.1 Å, and hollows of different stacking aren't told apart. Wavenumbers are with the slab held still, so by the reduced mass the stretch of a bond to one of its atoms is too low, by up to about half where that atom is much the lighter. The layer is held still too, so the stretch of a heavy atom's bond to one of its light atoms can be several times too low. The layer's copies are spectators, and whatever the equation names is added to them. Every structure has that same count, which stay whole on the slab but are arranged anew, and its energy is taken against the layer alone, as its own search arranged it, which needn't be the lowest way. What is added can squeeze the spectators into the rest of a small cell, which can cost more than on a wide face at this coverage. Only a metal atom that is added, bare or in a complex, may bond to spectators, and not if one of its ligands is their like. Any other bond to one counts as another species, and so as another step. Whether such a layer would form, or last at a process's temperature, isn't tested here. Each reactant and product is at its lowest found, in a cell of its own with the whole layer. But Ti(N(CH3)2)2Cl2* was sought by landing the free molecule, so a lower form may lie behind a barrier. A path may pass through such a form, and the values still count from the given one.", "the_layer_alone_in_rev-vdW-DF2": {"copies_by_their_bonds": {"Cl to 2 Al": 8, "Cl to 2 Al and 1 Ti": 3, "Cl to 1 Al": 1}, "it_rebuilds_the_face": "It moves atoms of the slab by up to about 1.6 Å."}, "search": "The learned potential PET-MAD began 18 scans and 40 guesses with the bonds half made, tried tops in 64 further arrangements of the spectators, and refined the lowest. DFT tried 2 of its lowest paths, and a lower one may exist. Moves between sites, of the spectators too, are taken to be faster than the step.", "known_errors": ["Against 15 barriers of small molecules on Ru, Rh, Ir and NiAl, derived from measurements (three are those of functionals that match molecular beams, one of them RPBE), the mean absolute error was 0.41 eV (46% of the mean size) in rev-vdW-DF2, 0.50 (55%) in r²SCAN+rVV10, 0.35 (39%) in optB88-vdW and 0.16 (18%) in RPBE. On average rev-vdW-DF2 put the 7 from the gas 0.56 eV (77%) too low, the 5 splittings on the surface 0.29 eV (31%) too low and the 3 recombinations 0.28 eV (22%) too high. In rev-vdW-DF2, 29 differences between them of over 0.2 eV (0.87 on average) were 58% off, and 86% had the right sign. So rev-vdW-DF2 missed our pass mark (0.2 eV and 25%, with differences under 50% off and 85% right in sign). RPBE met it. Trends between faces are barely tested. No measured case had a halogen, a precursor or a large ligand, or was on Mo or a silicide.", "In all 26 whole reactions that were checked against tabulated enthalpies (of metal halides, carbonyls and RuO₄), all four methods put the way from the gaseous precursor to the film too far uphill, by a mean 1.6 to 1.9 eV a molecule (47% to 57% of the mean size). Their spread doesn't show this error, and how it's shared among the steps is unknown.", "That check is of clean faces. Among spectators only two values were checked, water's binding among O on Ru and CO's barrier to burning among O on Rh (with 0.44 of a layer, against the measured 0.5), and the mean absolute error was 0.18 eV (20% of the mean size) in rev-vdW-DF2, 0.33 (37%) in r²SCAN+rVV10, 0.18 (21%) in optB88-vdW and 0.27 (30%) in RPBE. These are too few for a pass.", "A lower arrangement may exist. A fragment that is no step's reactant has seldom had such a start.", "Of 161 random states and tops on covered faces, a search twice as long from another seed found one lower by over 0.1 eV for 29 (18%), by 1.12 eV at most, and only a higher one for 25. It found one for 1 of the 2 that had none.", "In 14 random cases with no spin in the narrower cells, VASP's r²SCAN+rVV10 gave the saddles' heights over their two ends within 0.008 eV of this program's on average (1.0% of their mean size), and 0.04 eV at worst."], "outcome": "The top is a saddle that was converged on DFT's forces, with a negative curvature along its mode. DFT relaxations from its two sides gave the structures before and after it. Those could stop at 0.05 eV/Å, so either may be a shelf and no true minimum.", "top_above_the_reactants_eV": {"covered": {"rev-vdW-DF2": 1.32, "r²SCAN+rVV10": 1.39, "optB88-vdW": 1.3, "RPBE": 1.63, "range": "0.33 eV, 23% of their mean size (0.09 eV without RPBE)"}, "clean": {"rev-vdW-DF2": 1.61, "r²SCAN+rVV10": 1.68, "optB88-vdW": 1.67, "RPBE": 1.71}}, "top_above_the_free_molecule_eV": {"covered": {"rev-vdW-DF2": 0.68, "r²SCAN+rVV10": 0.72, "optB88-vdW": 0.41, "RPBE": 1.94, "range": "1.53 eV, 163% of their mean size (0.31 eV without RPBE)", "signs": "agree"}, "clean": {"rev-vdW-DF2": -0.57, "r²SCAN+rVV10": -0.63, "optB88-vdW": -0.56, "RPBE": 1.54}}, "rise_of_the_top_from_the_clean_face_eV": {"rev-vdW-DF2": 1.25, "r²SCAN+rVV10": 1.34, "optB88-vdW": 0.97, "RPBE": 0.4, "range": "0.94 eV, 95% of their mean size (0.37 eV without RPBE)", "signs": "agree"}, "rates": {"about": "By transition-state theory, at kT/h over the highest in free energy of the top and the two sides, with no tunnelling, diffusion or count of equivalent paths. Where two fragments meet, a constant is per site, and is to be multiplied by both coverages. The adsorbate's atoms vibrate harmonically on a rigid slab, with imaginary modes and those under 50 cm⁻¹ raised to that, which understates the entropy of what is loosely bound. They leave out the layer's own vibrations and the entropy of its arrangements. The products apart have no energy here, so no rise to them is counted.", "°C": [200, 300, 400], "forward": {"rev-vdW-DF2_zero_point_change_to_the_top_eV": -0.12, "rev-vdW-DF2_prefactor_over_the_top_at_300_°C_per_s": "9.6e+11", "log10_rate_constant_per_s": {"rev-vdW-DF2": [-0.8, 1.5, 3.1], "r²SCAN+rVV10": [-1.6, 0.8, 2.5], "optB88-vdW": [-0.5, 1.7, 3.2], "RPBE": [-4.1, -1.3, 0.7], "range": [3.6, 3.0, 2.5], "range_without_RPBE": [1.1, 0.9, 0.7]}}, "from_the_gas": {"about": "Of an ideal gas that is trapped at every collision, and then either leaves or takes this step, on 15 sites a nm². It assumes a free way to where the path begins, which may be a ready hole in the layer, so the real chance may be orders of magnitude lower.", "collisions_per_site_and_s_at_10_Pa": [5600.0, 5100.0, 4700.0], "log10_chance_per_collision_if_the_way_in_is_free": {"rev-vdW-DF2": [-12.6, -11.4, -10.4], "r²SCAN+rVV10": [-13.0, -11.7, -10.7], "optB88-vdW": [-9.7, -9.0, -8.4], "RPBE": [-26.0, -22.4, -19.9], "range": [16.3, 13.4, 11.5], "range_without_RPBE": [3.3, 2.7, 2.3]}}}, "in_rev-vdW-DF2": {"apart": {"Ti(N(CH3)2)2Cl2*": "it lies clear of the slab"}, "along_the_path": {"before": {"eV_against_the_top_on_the_structures_mesh": -1.18, "parting_C16–H17_Å": 1.11, "bonded": "it lies clear of the slab"}, "top": {"eV_against_the_top_on_the_structures_mesh": 0.0, "parting_C16–H17_Å": 1.89, "bonded": "H to 2 Al"}, "after": {"eV_against_the_top_on_the_structures_mesh": -0.04, "parting_C16–H17_Å": 2.4, "bonded": "H to 2 Al"}}, "at_the_top": {"bonds_to_the_slab_Å": {"H17–Al(s)": [1.77, 2.03]}, "own_bonds_Å": {"Ti1–N6": 1.85, "C2–N6": 1.46, "N6–C7": 1.46, "Ti1–N15": 2.02, "C11–N15": 1.47, "N15–C16": 1.31, "Ti1–Cl20": 2.21, "Ti1–Cl21": 2.22}, "bader_charge_e": -0.18, "bader_charges_e": {"Ti1": 1.92, "C2": 0.32, "N6": -1.09, "C7": 0.32, "C11": 0.3, "N15": -1.2, "C16": 0.57, "Cl20": -0.55, "Cl21": -0.57}, "work_function_eV": {"the_layer_alone": 5.17, "with_it": 4.53}, "wavenumbers_cm-1": "380i 21 29 43 56 58 74 93 99 114 120 127 146 154 160 200 209 220 283 299 315 339 400 434 474 568 602 707 872 917 929 1014 1029 1043 1073 1095 1104 1118 1220 1239 1273 1379 1385 1399 1409 1417 1431 1432 1433 1437 1454 1513 2904 2907 2938 2960 2967 3004 3007 3015 3017 3032 3131", "to_the_nearest_spectators_Å": ["H18–Cl(l) 2.65", "H17–Cl(l) 2.69", "H19–Cl(l) 2.79"], "structure_Å": "Ti1 0.00 0.00 5.05; C2 0.54 -2.56 3.68; H3 1.45 -2.02 3.40; H4 0.82 -3.43 4.31; H5 0.07 -2.94 2.76; N6 -0.38 -1.70 4.41; C7 -1.64 -2.35 4.77; H8 -1.44 -3.22 5.43; H9 -2.15 -2.71 3.86; H10 -2.30 -1.66 5.31; C11 -0.75 2.73 4.33; H12 -0.02 3.04 3.57; H13 -1.61 3.40 4.30; H14 -0.27 2.80 5.32; N15 -1.17 1.34 4.08; C16 -2.28 1.13 3.41; H17 -2.16 1.19 1.53; H18 -2.98 1.96 3.28; H19 -2.64 0.11 3.29; Cl20 2.13 0.57 4.89; Cl21 -0.72 0.17 7.15; Al(s) -3.19 2.14 0.07; Al(s) -1.18 0.41 0.27; Cl(l) -4.92 1.46 1.54; Cl(l) -1.91 3.84 1.16; Cl(l) -1.87 -1.60 1.23"}}, "notes": ["Ti(N(CH3)2)2Cl2* is bound differently on the clean face (Ti to 4 Al and 1 Ti; N to 1 Al (×2); Cl to 1 Al (×2)), so the two faces' values are of unlike states.", "The two faces' tops are bound in unlike ways, so their difference includes a change of path.", "In RPBE the reactant lies above the free molecule at this structure, so barriers and rates from that state mean little there."], "doubts": ["Some of these results are doubtful; see the notes after them."], "notes_on_the_results": {"doubts": ["Ti(N(CH3)2)2Cl2*, with the layer, moves an atom of the slab by about 1.59 Å, so it doesn't simply lie on the face as that was cut.", "The top, with the layer, moves an atom of the slab by about 1.98 Å, so it doesn't simply lie on the face as that was cut.", "The layer itself may not last. In rev-vdW-DF2 a structure of it in which one of the slab's atoms left its site lay 0.43 eV lower, and was set aside."]}, "run_times": ["a search for a fragment's layers with the learned potential PET-MAD (108 atoms): 3,457 s on 16 vCPUs (AMD EPYC).", "anneals by molecular dynamics, and relaxations with a learned potential, and not DFT (96 atoms): 129 s on one shared H100.", "relaxations with a learned potential, and not DFT (96 atoms): 2 s on one shared H100.", "rev-vdW-DF2 relaxation of a slab in our DFT code, 5 runs (96 atoms): 87 to 170 s each on 16 vCPUs (AMD EPYC, Intel Xeon).", "rev-vdW-DF2 single point on a slab in our DFT code, with a search for lower electronic states, 4 runs (96 to 117 atoms): 26 to 291 s each on 16 vCPUs (AMD EPYC).", "a search for a fragment's poses with the learned potential PET-MAD (105 atoms): 1,803 s on 16 vCPUs (Intel Xeon).", "a search for a step's saddles with the learned potential PET-MAD, 2 runs (105 to 117 atoms): 1,173 to 2,640 s each on 16 vCPUs (Intel Xeon).", "a search for a fragment's poses among spectators with the learned potential PET-MAD (117 atoms): 1,025 s on 16 vCPUs (AMD EPYC).", "rev-vdW-DF2 search for a saddle and its ends in our DFT code, with the learned potential PET-MAD choosing the steps (117 atoms): 2,846 s on 16 vCPUs (Intel Xeon).", "r²SCAN+rVV10 single point on a slab in our DFT code, with a search for lower electronic states, 2 runs (96 to 117 atoms): 427 to 450 s each on 16 vCPUs (Intel Xeon).", "optB88-vdW single point on a slab in our DFT code, with a search for lower electronic states, 2 runs (96 to 117 atoms): 40 to 190 s each on 16 vCPUs (AMD EPYC, Intel Xeon).", "RPBE single point on a slab in our DFT code, with a search for lower electronic states, 2 runs (96 to 117 atoms): 46 to 112 s each on 16 vCPUs (AMD EPYC, Intel Xeon).", "rev-vdW-DF2 force constants of an adsorbate by finite differences in our DFT code, 4 runs (117 atoms): 587 to 1,645 s each on 16 vCPUs (AMD EPYC, Intel Xeon)."]}